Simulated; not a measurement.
{"film": "porous organosilicate glass (SiCOH) with two methyl groups to three Si", "guest": "Ir", "charge": "+1", "method": "Plane-wave PAW DFT in our DFT code, at Γ, in fixed periodic cells with one added atom of the guest. Many starts were proposed by a learned potential, and r²SCAN found every structure here, with a cutoff of 330 eV, coarse grids and a held total spin. Energies are single points at those structures, with a free spin and the program's search for lower electronic states, in r²SCAN, r²SCAN+rVV10 and PBEsol at 570 eV, and in HSE06 and DD-PBE0 at 510 eV. (The cutoffs are smooth, and the program's warnings quote their upper ends, 10% higher.) Another method may prefer another site, spin or path than r²SCAN's. DD-PBE0 is PBE0 with 1/ε∞ of exact exchange, here 0.54. A full shell with a wide gap was tested for a magnetic state only in r²SCAN. There is no spin–orbit coupling, and no thermal or zero-point term. A cell's highest filled and lowest empty Kohn–Sham levels are given where they lie at the guest, shifted for its images, which can put them outside the gap.", "cells": "The film is modelled by 5 periodic cells, with no surface, which were chosen from 12 for a low energy and a wide gap. Each was built from chosen groups, with no dangling bond, by Wooten, Winer and Weaire's bond switching on our own rough springs, at a chosen 1.12 g/cm³ and around a pore about 1 nm wide, so its chemistry is assumed, and a deposited film has more defects. The learned potential PET-MAD-S 1.6 then relaxed each, with or without a brief anneal, and kept whichever of 50 or more local disturbances lowered it, and r²SCAN+rVV10 relaxed it to zero stress. This record uses 3 of them.", "check_against_measurements": "This film and charge haven't been checked. In the method's main check, which it missed, singly charged ions' barriers in SiO₂ and As₂Se₃ were about a quarter too low. Six looser comparisons were from 56% too low to 31% too high, and four disputed or doubtful measurements were missed by factors of 2 to 9.", "known_errors": "Cells' barriers scatter by a median 21% of their mean. A missed chain leaves a barrier too high, and a missed site too low. Searched twice as hard from another seed, 11 barriers under 2.8 eV moved by a mean of 7% (37% at worst). Higher ones are usually too high: 11 moved by a mean of 12% (39% at worst), mostly downwards. The RPA, at r²SCAN's structures, differed from 113 full shells' barriers by a mean of 4%, and VASP's r²SCAN from 14 barriers by 1%. In cells four times as large, 9 barriers at charge +1 moved by a mean of 1.4%, and 3 other saddles weren't found again. Real films have rarer and deeper traps, and other defects, than a few small cells do.", "film_alone": {"atoms_in_a_cell": {"Si": 27, "C": 18, "O": 45, "H": 54}, "density_g_per_cm3": 1.29, "r²SCAN_permittivity_at_Γ_as_a_median_of_three_cells": {"static": 2.59, "optical": 1.85}, "gap_at_Γ_eV": {"r²SCAN": 6.39, "r²SCAN+rVV10": 6.26, "PBEsol": 5.65, "HSE06": 7.02, "DD-PBE0": 10.24}}, "definitions": "A cell's barrier is the highest top on the lowest chain of hops found that takes the guest from its lowest site to a site at least 10 Å away, and counts from the lowest site. The search, in r²SCAN, pulled the guest from the low sites in many directions, ran elastic bands between some of them, converged the saddles that mattered, and relaxed to both sides of each. The other methods were run only at the first site and r²SCAN's one or two highest tops, so they can miss their own highest. It's that atom's own barrier, with no field and no other defect. The charge is the whole cell's, and the barrier has no correction for its images. The film's strain energy is that of its atoms as they stand, with the guest taken away, over the untouched film. Its lasting change compares the last site with the first, each emptied and relaxed. Two of the film's atoms count as bonded up to 0.33 Å over their covalent radii's sum, unless both are Si, Ge, B or P and they share two or more N, O or C neighbours. A bond is listed as broken or made only if their distance also changes by over 0.5 Å, and a metal's contacts with metals, Si or Ge aren't listed.", "this_charge's_mean_energy_over_the_stablest_at_mid-gap_eV": {"r²SCAN": 0.33, "HSE06": 0.0}, "mean_barrier_eV": {"r²SCAN+rVV10": 3.7, "PBEsol": 3.4, "HSE06": 3.73, "DD-PBE0": 3.82}, "methods_spread_percent_of_r²SCAN's": 11, "methods_agree_on_the_cells'_order": true, "rates": {"about": "log₁₀ of the rate a second of such a move, from each method's mean barrier, with an assumed prefactor of 10¹³ a second, no field, and the film and the charge unchanged. An error of 0.2 eV is 1.5 powers of ten at 400 °C.", "100 °C": {"r²SCAN": -37.8, "r²SCAN+rVV10": -37.0, "PBEsol": -32.9, "HSE06": -37.4, "DD-PBE0": -38.6, "r²SCAN's_slowest_and_fastest_cells": [-51.2, -26.3]}, "400 °C": {"r²SCAN": -15.2, "r²SCAN+rVV10": -14.7, "PBEsol": -12.5, "HSE06": -14.9, "DD-PBE0": -15.6, "r²SCAN's_slowest_and_fastest_cells": [-22.6, -8.8]}}, "by_cell": {"cell 1": {"search": "217 pulls (72 of them drawing together atoms of the film that had lost a bond) and 2 bands met 215 sites and 8 converged saddles, in 13,873 force calls, of which the last 8,404 gained little or nothing.", "barrier_eV": {"r²SCAN+rVV10": 3.6, "PBEsol": 3.12, "HSE06": 3.55, "DD-PBE0": 3.47}, "r²SCAN": {"lowest_site": {"film's_bonds_changed": {"broken": {"Si–C": 1, "C–H": 1}}, "neighbours_Å": "H 1.56, C 1.81, O 2.18, Si 2.29, O 2.44", "guest's_Bader_charge_e": 0.03, "cell's_moment_μB": 0, "highest_filled_level": {"over_the_film's_valence_edge_eV": -0.7, "share_on_the_guest": 0.69}, "lowest_empty_level": {"over_the_film's_valence_edge_eV": 2.59, "share_on_the_guest": 0.32}, "film's_strain_energy_eV": 8.97, "atoms_within_3.6_Å_of_the_guest_xyz": "H 1.51 -0.14 0.39; C -0.17 0.65 1.68; O -1.89 -0.05 -1.09; Si 0.48 1.95 -1.09; O 0.77 -0.92 -2.13; H -0.48 -0.04 2.48; H 0.07 1.66 2.01; H -1.06 -2.41 0.79; O -0.94 2.27 -1.85; Si -2.36 -1.66 -1.19; O 1.63 1.55 -2.18; Si 2.12 0.01 -2.39; C -2.11 -2.42 0.47; Si -2.35 1.47 -1.71; O 0.89 3.23 -0.23; O 3.25 -0.37 -1.33; H -2.72 -1.93 1.23; O -1.39 -2.34 -2.29"}, "highest_top": {"distance_from_the_lowest_site_Å": 4.6, "film's_bonds_changed_since_then": {"broken": {"C–H": 1}, "made": {"Si–C": 1}}, "neighbours_Å": "H 1.51, H 1.54, H 1.84, C 2.31, O 2.34, C 2.40", "guest's_Bader_charge_e": 0.5, "cell's_moment_μB": 0, "highest_filled_level": {"over_the_film's_valence_edge_eV": 0.08, "share_on_the_guest": 0.5}, "lowest_empty_level": {"over_the_film's_valence_edge_eV": 3.22, "share_on_the_guest": 0.41}, "film's_strain_energy_eV": 8.99, "atoms_within_3.6_Å_of_the_guest_xyz": "H -0.06 1.18 0.94; H 1.42 0.52 0.30; H -0.54 1.28 -1.21; C 0.62 -1.48 1.66; H 1.57 -1.07 1.31; O -2.09 -0.82 -0.65; C -1.21 -0.80 1.92; C 0.24 1.22 -2.06; H 0.34 0.26 -2.55; H 1.20 1.67 -1.81; Si -2.66 -0.28 0.83; O -0.28 -1.97 -2.05; H -1.06 -0.10 2.74; Si -1.58 -2.32 -1.14; H 0.70 -1.39 2.74; O -2.76 1.32 1.04; H -0.52 3.18 0.36; H -1.40 -1.78 2.33; O -1.02 -3.16 0.12; Si 0.38 -3.18 0.97; H 0.23 2.91 1.94"}, "hops": [{"top_eV": 1.32, "top_is": "the highest point of a pull or a band, as no saddle converged", "neighbours_at_the_top_Å": "H 1.52, C 1.81, Si 2.32, O 2.47, O 2.52", "next_site_eV": 0.46, "neighbours_there_Å": "H 1.53, C 1.83, O 2.26, Si 2.33", "guest_moves_Å": 2.1, "film's_largest_move_Å": 2.2}, {"top_eV": 2.08, "top_is": "the highest point of a pull or a band, as no saddle converged", "neighbours_at_the_top_Å": "H 1.53, C 1.94, O 2.02", "next_site_eV": 0.8, "neighbours_there_Å": "H 1.53, C 2.05, H 2.11, O 2.15, O 2.15", "guest_moves_Å": 1.8, "film's_largest_move_Å": 3.0}, {"top_eV": 1.83, "neighbours_at_the_top_Å": "H 1.52, C 2.04, O 2.04", "next_site_eV": 0.5, "neighbours_there_Å": "H 1.53, H 1.55, C 2.04, C 2.06, O 2.31, O 2.33", "guest_moves_Å": 1.7, "film's_largest_move_Å": 2.2, "lesser_sites_passed": 1}, {"neighbours_at_the_top_Å": "H 1.51, H 1.54, H 1.84, C 2.31, O 2.34, C 2.40", "next_site_eV": 1.31, "neighbours_there_Å": "H 1.52, H 1.53, H 1.77, O 2.19, O 2.42, O 2.56", "guest_moves_Å": 3.8, "film's_largest_move_Å": 4.7, "lesser_sites_passed": 3}, {"top_eV": 2.12, "top_is": "the highest point of a pull or a band, as no saddle converged", "neighbours_at_the_top_Å": "H 1.53, H 1.53, H 1.63, O 2.38, O 2.46", "next_site_eV": 0.85, "neighbours_there_Å": "H 1.52, H 1.54, H 1.69, O 2.11, O 2.47", "guest_moves_Å": 5.7, "film's_largest_move_Å": 6.9, "lesser_sites_passed": 8}, {"top_eV": 1.92, "top_is": "the highest point of a pull or a band, as no saddle converged", "neighbours_at_the_top_Å": "H 1.54, H 1.54, H 1.65, H 2.11, O 2.39", "next_site_eV": 1.54, "neighbours_there_Å": "H 1.53, H 1.53, H 1.73, H 1.77, O 2.53", "guest_moves_Å": 1.2, "film's_largest_move_Å": 2.5, "lesser_sites_passed": 1}], "film's_bonds_changed_at_the_end": {"broken": {"C–H": 1}, "made": {"Si–C": 1, "C–C": 1}}, "lasting_change_in_the_film_eV": 1.23}}, "cell 2": {"search": "299 pulls (103 of them drawing together atoms of the film that had lost a bond) and 9 bands met 253 sites and 11 converged saddles, in 19,874 force calls, of which the last 7,988 gained little or nothing.", "barrier_eV": {"r²SCAN": 2.91, "r²SCAN+rVV10": 2.82, "PBEsol": 2.42, "HSE06": 2.96, "DD-PBE0": 2.89}, "r²SCAN": {"lowest_site": {"film's_bonds_changed": {"broken": {"Si–C": 1, "C–H": 1}}, "neighbours_Å": "H 1.54, C 1.81, O 2.31, Si 2.37, O 2.37, O 2.58", "guest's_Bader_charge_e": 0.11, "cell's_moment_μB": 0, "highest_filled_level": {"over_the_film's_valence_edge_eV": -0.49, "share_on_the_guest": 0.68}, "lowest_empty_level": {"over_the_film's_valence_edge_eV": 2.36, "share_on_the_guest": 0.34}, "film's_strain_energy_eV": 8.44, "atoms_within_3.6_Å_of_the_guest_xyz": "H -0.25 0.87 -1.25; C 0.56 -1.35 -1.07; O 1.65 1.39 0.82; Si -1.98 -1.23 -0.42; O 0.32 -1.46 1.84; H 0.82 -2.33 -0.65; O -0.68 2.06 1.39; H 0.68 -1.28 -2.15; Si 0.78 2.78 1.09; O -1.96 -2.29 0.82; Si -1.09 -2.28 2.18; O -3.34 -0.36 -0.40; O -1.99 -2.10 -1.79; Si 3.16 0.72 1.12; O 2.82 -0.70 1.84; Si 1.66 -1.28 2.81; H 0.20 3.29 -1.24"}, "highest_top": {"distance_from_the_lowest_site_Å": 2.9, "film's_bonds_changed_since_then": {"made": {"Si–C": 1}}, "neighbours_Å": "H 1.51, O 2.06, C 2.15, C 2.18, Si 2.40, O 2.62", "guest's_Bader_charge_e": 0.39, "cell's_moment_μB": 0, "highest_filled_level": {"over_the_film's_valence_edge_eV": -0.23, "share_on_the_guest": 0.5}, "lowest_empty_level": {"over_the_film's_valence_edge_eV": 1.86, "share_on_the_guest": 0.53}, "film's_strain_energy_eV": 8.8, "atoms_within_3.6_Å_of_the_guest_xyz": "H -1.21 -0.43 -0.80; O 1.29 -1.57 -0.32; C -0.95 0.52 1.85; C 0.68 0.29 -2.05; Si -1.40 -1.60 1.11; H -1.15 1.53 1.45; O 2.21 0.01 1.42; H 0.56 1.35 -2.26; H -0.23 0.57 2.66; H 1.73 0.02 -2.14; O -1.62 1.96 -1.14; Si 0.26 -2.77 -0.95; Si 2.75 -1.10 0.37; H -1.90 0.22 2.30; O -0.94 -2.85 0.12; Si -0.46 -0.77 -3.02; O -2.94 -1.27 0.73; O -0.27 -2.28 -2.39; O -1.96 -0.15 -2.77; O 0.65 3.33 -1.14; Si -2.71 1.11 -2.07"}, "hops": [{"top_eV": 2.29, "top_is": "the highest point of a pull or a band, as no saddle converged", "neighbours_at_the_top_Å": "H 1.53, O 1.96, C 2.01, O 2.25", "next_site_eV": 0.45, "neighbours_there_Å": "H 1.53, C 2.04, O 2.08, O 2.09, O 2.39", "guest_moves_Å": 1.6, "film's_largest_move_Å": 3.7, "lesser_sites_passed": 2}, {"top_eV": 2.91, "neighbours_at_the_top_Å": "H 1.51, O 2.06, C 2.15, C 2.18, Si 2.40, O 2.62", "next_site_eV": 0.22, "neighbours_there_Å": "H 1.56, C 1.82, O 2.27, Si 2.29, O 2.38", "guest_moves_Å": 3.7, "film's_largest_move_Å": 2.8, "lesser_sites_passed": 5}, {"top_eV": 1.73, "neighbours_at_the_top_Å": "H 1.53, H 1.69, C 1.88, O 2.39, O 2.51", "next_site_eV": 0.23, "neighbours_there_Å": "H 1.53, H 1.69, C 2.06, O 2.11, O 2.40, O 2.52", "guest_moves_Å": 2.8, "film's_largest_move_Å": 3.0, "lesser_sites_passed": 4}, {"top_eV": 2.21, "top_is": "the highest point of a pull or a band, as no saddle converged", "neighbours_at_the_top_Å": "H 1.59, C 2.14, O 2.17, O 2.25", "next_site_eV": 0.03, "neighbours_there_Å": "H 1.53, C 2.02, C 2.08, O 2.37, O 2.38", "guest_moves_Å": 1.4, "film's_largest_move_Å": 1.7, "lesser_sites_passed": 1}, {"top_eV": 1.56, "neighbours_at_the_top_Å": "C 2.02, C 2.09, Si 2.31, O 2.37, O 2.44", "next_site_eV": 0.03, "neighbours_there_Å": "H 1.53, C 2.02, C 2.08, O 2.37, O 2.37", "guest_moves_Å": 0.0, "film's_largest_move_Å": 2.5, "lesser_sites_passed": 1}, {"top_eV": 2.49, "neighbours_at_the_top_Å": "H 1.53, C 2.06, O 2.27, Si 2.29, O 2.40", "next_site_eV": 1.94, "neighbours_there_Å": "H 1.53, H 2.00, C 2.03, Si 2.25, O 2.45", "guest_moves_Å": 1.8, "film's_largest_move_Å": 3.3, "lesser_sites_passed": 2}], "film's_bonds_changed_at_the_end": {"broken": {"Si–C": 1, "C–H": 1}, "made": {"Si–C": 1, "C–O": 1, "C–H": 1}}, "lasting_change_in_the_film_eV": 5.05}}, "cell 3": {"search": "290 pulls (100 of them drawing together atoms of the film that had lost a bond) and 5 bands met 275 sites and 6 converged saddles, in 19,057 force calls, of which the last 8,028 gained little or nothing.", "barrier_eV": {"r²SCAN+rVV10": 4.68, "PBEsol": 4.67, "HSE06": 4.69, "DD-PBE0": 5.1}, "r²SCAN": {"lowest_site": {"film's_bonds_changed": {"broken": {"Si–C": 2, "C–H": 1}, "made": {"Si–C": 1}}, "neighbours_Å": "H 1.54, C 2.04, C 2.05, O 2.27, O 2.38", "guest's_Bader_charge_e": 0.14, "cell's_moment_μB": 0, "highest_filled_level": {"over_the_film's_valence_edge_eV": -0.25, "share_on_the_guest": 0.66}, "lowest_empty_level": {"over_the_film's_valence_edge_eV": 3.11, "share_on_the_guest": 0.38}, "film's_strain_energy_eV": 7.82, "atoms_within_3.6_Å_of_the_guest_xyz": "H 0.01 0.63 1.40; C -0.60 1.90 -0.41; C -1.48 -0.85 1.12; O -0.51 -0.71 -2.10; Si 1.90 0.25 1.36; O 1.61 0.51 -1.68; H -0.97 -1.74 1.54; H -0.67 2.00 -1.49; H -1.59 2.05 0.04; H 0.10 2.63 -0.01; H -1.79 -0.28 2.00; H 0.66 -2.64 -0.23; Si 0.87 -0.29 -2.93; O 3.16 0.30 0.33; O 2.05 -1.05 2.29; O 1.93 1.63 2.18; Si -3.01 -1.46 0.24; Si 3.16 0.90 -1.19; O -2.63 -1.97 -1.26; Si -2.00 -1.33 -2.60"}, "highest_top": {"distance_from_the_lowest_site_Å": 1.0, "film's_bonds_changed_since_then": {"made": {"Si–C": 1, "C–H": 1}}, "neighbours_Å": "H 1.67, H 2.02, O 2.13, C 2.14, Si 2.27", "guest's_Bader_charge_e": 0.12, "cell's_moment_μB": 0, "highest_filled_level": {"over_the_film's_valence_edge_eV": 0.53, "share_on_the_guest": 0.6}, "lowest_empty_level": {"over_the_film's_valence_edge_eV": 2.07, "share_on_the_guest": 0.48}, "film's_strain_energy_eV": 5.19, "atoms_within_3.6_Å_of_the_guest_xyz": "H -0.90 1.22 -0.69; H 0.64 -1.63 1.00; O 0.07 -0.66 -2.03; C -0.42 0.27 2.08; Si -2.00 -0.50 0.95; C -0.48 2.26 -0.18; H 0.45 2.46 0.35; O -2.11 -1.52 -0.50; O 2.06 0.95 -1.61; O 2.54 0.75 0.85; Si 1.61 0.72 2.21; Si -1.61 -1.14 -2.02; C 0.93 -2.64 0.56; H -0.93 1.16 2.45; H -0.59 -0.57 2.76; H -1.33 2.53 0.45; H 1.66 -2.50 -0.24; H -0.46 2.78 -1.14; Si 1.37 0.07 -2.78; H 0.03 -3.12 0.19; O -3.29 0.54 0.72; Si 3.14 1.48 -0.50"}, "hops": [{"top_is": "the highest point of a pull or a band, as no saddle converged", "neighbours_at_the_top_Å": "H 1.67, H 2.02, O 2.13, C 2.14, Si 2.27", "next_site_eV": 0.32, "neighbours_there_Å": "H 1.53, C 2.03, C 2.08, H 2.31, O 2.35, O 2.63", "guest_moves_Å": 0.9, "film's_largest_move_Å": 3.3, "lesser_sites_passed": 1}, {"top_eV": 2.51, "neighbours_at_the_top_Å": "H 2.10, C 2.14, C 2.15, O 2.25, O 2.32, Si 2.32, Si 2.71", "next_site_eV": 0.25, "neighbours_there_Å": "H 1.52, C 1.82, O 2.27, O 2.29, Si 2.34", "guest_moves_Å": 1.3, "film's_largest_move_Å": 4.3, "lesser_sites_passed": 7}, {"top_eV": 3.08, "top_is": "the highest point of a pull or a band, as no saddle converged", "neighbours_at_the_top_Å": "H 1.55, C 1.82, O 2.07, Si 2.31", "next_site_eV": 1.24, "neighbours_there_Å": "H 1.56, C 1.79, O 2.14, Si 2.28", "guest_moves_Å": 3.3, "film's_largest_move_Å": 4.5}, {"top_eV": 3.73, "top_is": "the highest point of a pull or a band, as no saddle converged", "neighbours_at_the_top_Å": "C 1.79, O 1.99, O 2.49", "next_site_eV": 0.7, "neighbours_there_Å": "H 1.52, H 1.54, C 2.10, C 2.13, O 2.24, O 2.36, O 2.57", "guest_moves_Å": 2.4, "film's_largest_move_Å": 4.1, "lesser_sites_passed": 2}, {"top_eV": 4.63, "top_is": "the highest point of a pull or a band, as no saddle converged", "neighbours_at_the_top_Å": "H 1.52, H 1.54, O 1.98, H 2.06", "next_site_eV": 2.31, "neighbours_there_Å": "H 1.53, H 1.54, O 2.08, O 2.13, O 2.34", "guest_moves_Å": 4.0, "film's_largest_move_Å": 5.4, "lesser_sites_passed": 2}, {"top_eV": 4.42, "top_is": "the highest point of a pull or a band, as no saddle converged", "neighbours_at_the_top_Å": "H 1.53, H 1.53, H 2.09, O 2.11, O 2.23, O 2.58", "next_site_eV": 2.58, "neighbours_there_Å": "H 1.53, H 1.54, H 1.55, H 1.99, C 2.09, H 2.12, O 2.27", "guest_moves_Å": 5.2, "film's_largest_move_Å": 7.9, "lesser_sites_passed": 6}], "film's_bonds_changed_at_the_end": {"broken": {"Si–C": 1, "C–H": 4}, "made": {"Si–C": 1, "Si–H": 1, "C–C": 1, "C–H": 1}}, "lasting_change_in_the_film_eV": 1.77}}}, "doubts": ["Some of these results are doubtful; see the notes after them."], "notes_on_the_results": {"doubts": ["In cell 1 the guest leaves the film damaged, so a lower way probably exists, which may be a collective one.", "In cell 2 the guest leaves the film damaged, so a lower way probably exists, which may be a collective one.", "The highest top in cell 3 is the highest point of a pull or a band, as no saddle converged, so it's rough.", "In cell 3 the guest leaves the film damaged, so a lower way probably exists, which may be a collective one."]}, "run_times": ["further relaxations at one charge, in r²SCAN at the searches' cutoff, in our DFT code, 3 runs (145 atoms): 156 to 195 s each on one H100.", "a stretch of the search for hops, in r²SCAN at the searches' cutoff, in our DFT code, 6 runs (145 atoms): 369 to 2,031 s each on one H100.", "searches for saddles and their ends with a learned potential, and not DFT, 6 runs (145 atoms): 921 to 1,280 s each on one shared H100.", "single points in r²SCAN, with the search for lower states, in our DFT code, 12 runs (144 to 145 atoms): 56 to 1,498 s each on 8 vCPUs (AMD EPYC, AMD EPYC 9755, Intel Xeon).", "single points in r²SCAN, then r²SCAN+rVV10, then PBEsol, with the search for lower states, in our DFT code, 7 runs (145 atoms): 198 to 338 s each on 8 vCPUs (AMD EPYC, AMD EPYC 9755).", "single points in HSE06, then DD-PBE0, with the search for lower states, in our DFT code, 7 runs (145 atoms): 36 to 46 s each on one H100.", "relaxations of the film with the guest taken out, in r²SCAN at the searches' cutoff, in our DFT code, 3 runs (144 atoms): 614 to 1,272 s each on 4 vCPUs (AMD EPYC, AMD EPYC 9755)."]}